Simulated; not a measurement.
{"formula": "CaLaY2", "space_group": "P4mm", "property": "a calculation that gave no result", "of": {"calculation": "magnetocrystalline anisotropy", "settings": {"functional": "r2SCAN", "self-consistent": false}}, "method": {"name": "magnetocrystalline anisotropy, for the crystal as relaxed in r²SCAN", "program": "dft"}, "notes": ["The remaining notes are on the crystal's structure and ground state.", "r²SCAN can give a metal moments that are too large, or that the real one lacks, and can choose the wrong order."], "caution": "The crystal's structure or ground state is in some doubt; see the notes after the results.", "structure": {"cell": {"a": 3.751, "c": 10.506}, "sites": [["Ca", "1a", 0, 0, 0], ["La", "1b", 0.5, 0.5, 0.2726], ["Y", "1a", 0, 0, 0.5105], ["Y", "1b", 0.5, 0.5, 0.7328]], "relaxed_in": "r²SCAN", "starting_structure": "a calculated one from the Alexandria database"}, "ground_state": {"method": "r²SCAN", "program": "dft", "energy_above_hull_meV_per_atom": 58, "magnetic_order": "antiferromagnetic"}, "notes_on_the_results": {"notes": ["The anisotropy is not settled, since the spins' response to spin–orbit coupling could not be solved.", "The remaining notes are on the crystal's structure and ground state.", "Against the structure on which the magnetic orders were first compared, the lowest one's relaxation strains the crystal by up to 2.4% and shifts atoms by up to 0.07 Å."]}, "run_times": {"this_calculation": ["r²SCAN single point with force-theorem magnetic anisotropy, stopped by an error (8 atoms, 162 k-points, spin-polarised): 1.8 min on 16 vCPUs (Intel Xeon)."]}}